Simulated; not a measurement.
{"series": "On ZnF₂(110), ZnL₂ hands one L to one Zn atom, and leaves with one of the surface's halogen atoms", "what_changes": "the ligand L", "about": "These values are gathered from the members' own records, and the series may have further members that aren't given here. A pair of members is compared in the methods that have both. The methods disagree on it if two put it in opposite orders, each by more than any stated margin, and it's otherwise too close to tell if one is within that margin. Signs are counted likewise. A percentage is null where the mean size is within the margin. Agreement between methods doesn't show that they're right.", "quantities": [{"quantity": "the adsorption energy, in eV", "methods_and_checks": ["A model of a step in thermal atomic layer etching. Materials and reagents are varied systematically, so this pair needn't be a known or workable etch. A star marks what is bound to the surface. Each gas is the one written molecule, though some would condense or form dimers, as those of Al and Ga do strongly. Plane-wave PAW DFT on slabs in the DFT code, with no zero-point terms. A learned potential proposed the structures, r²SCAN+rVV10 converged them, and any other method is a single point on those. This sort missed our check against the temperatures at which chlorosilanes begin to exchange Cl for F on fluoride powders, which tests only an order. Over 14 cases, the path's highest point over the free reagent in r²SCAN+rVV10 put 16 of 22 like pairs (73%) in the measured order, where the mark was 75% and chance gives 50%. No other reagent or sort of surface was tested. Si(CH₃)₄, which doesn't react, lay above SiCl₄ on 5 of the 5 fluorides that have both values, where the mark was 5 of 6. No single step's measured barrier was found. RPBE has no dispersion term, so can put a state that dispersion binds, as it does a large adsorbed molecule, far too high. The methods' agreement is therefore also counted without it. A search with twice the effort and another seed led DFT to a highest saddle or a product over 0.1 eV lower in 8 of 28 repeated cases (by up to 1.19 eV), and to another sort of outcome in 3. On bare oxides alone, it found a lower one in 4 of 7. "], "members": [{"member": "CH₃", "note": "F* + Zn(CH₃)₂ → CH₃* + ZnF(CH₃).", "r²SCAN+rVV10": -0.85, "HSE06-D3(BJ)": -0.73, "rev-vdW-DF2": -0.6, "RPBE": 0.12, "ωB97M-V": -0.75}, {"member": "C₂H₅", "note": "F* + Zn(C₂H₅)₂ → C₂H₅* + ZnF(C₂H₅).", "r²SCAN+rVV10": -1.16, "HSE06-D3(BJ)": -0.93, "rev-vdW-DF2": -0.72, "RPBE": 0.62, "ωB97M-V": -1.03}], "agreement": {"margin": 0.03, "all methods but RPBE": {"on_each_member's_sign": {"agree": 2, "disagree": 0}, "on_each_pair's_order": {"agree": 1, "disagree": 0}}, "all methods": {"on_each_member's_sign": {"agree": 0, "disagree": 2}, "on_each_pair's_order": {"agree": 0, "disagree": 1}}, "HSE06-D3(BJ) against r²SCAN+rVV10": {"on_each_member's_sign": {"agree": 2, "disagree": 0}, "on_each_pair's_order": {"agree": 1, "disagree": 0}, "mean_difference": 0.175, "mean_absolute_difference_as_percent_of_the_mean_size": 17.4, "mean_absolute_difference_in_changes_between_members_as_percent_of_their_mean_size": 35.5}, "rev-vdW-DF2 against r²SCAN+rVV10": {"on_each_member's_sign": {"agree": 2, "disagree": 0}, "on_each_pair's_order": {"agree": 1, "disagree": 0}, "mean_difference": 0.345, "mean_absolute_difference_as_percent_of_the_mean_size": 34.3, "mean_absolute_difference_in_changes_between_members_as_percent_of_their_mean_size": 61.3}, "ωB97M-V against r²SCAN+rVV10": {"on_each_member's_sign": {"agree": 2, "disagree": 0}, "on_each_pair's_order": {"agree": 1, "disagree": 0}, "mean_difference": 0.115, "mean_absolute_difference_as_percent_of_the_mean_size": 11.4, "mean_absolute_difference_in_changes_between_members_as_percent_of_their_mean_size": 9.7}, "RPBE against r²SCAN+rVV10": {"on_each_member's_sign": {"agree": 0, "disagree": 2}, "on_each_pair's_order": {"agree": 0, "disagree": 1}, "mean_difference": 1.38, "mean_absolute_difference_as_percent_of_the_mean_size": 136.8, "mean_absolute_difference_in_changes_between_members_as_percent_of_their_mean_size": 261.3}}}, {"quantity": "the reaction energy, in eV", "methods_and_checks": ["A model of a step in thermal atomic layer etching. Materials and reagents are varied systematically, so this pair needn't be a known or workable etch. A star marks what is bound to the surface. Each gas is the one written molecule, though some would condense or form dimers, as those of Al and Ga do strongly. Plane-wave PAW DFT on slabs in the DFT code, with no zero-point terms. A learned potential proposed the structures, r²SCAN+rVV10 converged them, and any other method is a single point on those. This sort missed our check against the temperatures at which chlorosilanes begin to exchange Cl for F on fluoride powders, which tests only an order. Over 14 cases, the path's highest point over the free reagent in r²SCAN+rVV10 put 16 of 22 like pairs (73%) in the measured order, where the mark was 75% and chance gives 50%. No other reagent or sort of surface was tested. Si(CH₃)₄, which doesn't react, lay above SiCl₄ on 5 of the 5 fluorides that have both values, where the mark was 5 of 6. No single step's measured barrier was found. RPBE has no dispersion term, so can put a state that dispersion binds, as it does a large adsorbed molecule, far too high. The methods' agreement is therefore also counted without it. A search with twice the effort and another seed led DFT to a highest saddle or a product over 0.1 eV lower in 8 of 28 repeated cases (by up to 1.19 eV), and to another sort of outcome in 3. On bare oxides alone, it found a lower one in 4 of 7. "], "members": [{"member": "CH₃", "note": "F* + Zn(CH₃)₂ → CH₃* + ZnF(CH₃). The surface after is in the lowest form that was found with the ligand on that atom, and not the path's own. In that form the metal atom has moved by 1.6 Å, and the value includes that.", "r²SCAN+rVV10": 1.02, "rev-vdW-DF2": 0.6, "RPBE": 0.28, "HSE06-D3(BJ)": 0.85, "ωB97M-V": 1.0}, {"member": "C₂H₅", "note": "F* + Zn(C₂H₅)₂ → C₂H₅* + ZnF(C₂H₅).", "r²SCAN+rVV10": 0.85, "HSE06-D3(BJ)": 0.9, "rev-vdW-DF2": 0.72, "RPBE": 1.15, "ωB97M-V": 0.91}], "agreement": {"margin": 0.03, "all methods but RPBE": {"on_each_member's_sign": {"agree": 2, "disagree": 0}, "on_each_pair's_order": {"agree": 0, "disagree": 1}}, "all methods": {"on_each_member's_sign": {"agree": 2, "disagree": 0}, "on_each_pair's_order": {"agree": 0, "disagree": 1}}, "rev-vdW-DF2 against r²SCAN+rVV10": {"on_each_member's_sign": {"agree": 2, "disagree": 0}, "on_each_pair's_order": {"agree": 0, "disagree": 1}, "mean_difference": -0.275, "mean_absolute_difference_as_percent_of_the_mean_size": 29.4, "mean_absolute_difference_in_changes_between_members_as_percent_of_their_mean_size": 170.6}, "HSE06-D3(BJ) against r²SCAN+rVV10": {"on_each_member's_sign": {"agree": 2, "disagree": 0}, "on_each_pair's_order": {"agree": 0, "disagree": 1}, "mean_difference": -0.06, "mean_absolute_difference_as_percent_of_the_mean_size": 11.8, "mean_absolute_difference_in_changes_between_members_as_percent_of_their_mean_size": 129.4}, "ωB97M-V against r²SCAN+rVV10": {"on_each_member's_sign": {"agree": 2, "disagree": 0}, "on_each_pair's_order": {"agree": 1, "disagree": 0}, "mean_difference": 0.02, "mean_absolute_difference_as_percent_of_the_mean_size": 4.3, "mean_absolute_difference_in_changes_between_members_as_percent_of_their_mean_size": 47.1}, "RPBE against r²SCAN+rVV10": {"on_each_member's_sign": {"agree": 2, "disagree": 0}, "on_each_pair's_order": {"agree": 0, "disagree": 1}, "mean_difference": -0.22, "mean_absolute_difference_as_percent_of_the_mean_size": 55.6, "mean_absolute_difference_in_changes_between_members_as_percent_of_their_mean_size": 611.8}}}]}